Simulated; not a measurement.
{"formula": "Tl4O3", "space_group": "P2_1/m", "property": "Seebeck coefficient against doping and temperature", "of": {"carriers": "electrons"}, "method": {"name": "Boltzmann equation at a constant relaxation time, on r²SCAN's bands with spin–orbit coupling and without rVV10", "program": "The DFT code and BoltzTraP2 26.3.1", "known_error": "In our tests on 18 doped crystals with gaps under 1 eV in r²SCAN, it missed 76 measured coefficients by 24 μV/K in the median, and nine in ten by under 100. Our checks add no k-points between the lines that a note describes, so a value can occasionally be off by several times what they show, above all where many bands cross near an edge, as in a supercell."}, "notes": ["Each mass is that of one parabolic band with as many electrons and the same conductivity or Seebeck coefficient. Those are of the electrons alone, and count the undoped crystal's own among them.", "The values without an axis are for grains of all orientations side by side. In so low a symmetry the axes are the conductivity's principal ones, which are found anew at each doping and temperature.", "While one sign of carrier conducts, the coefficient depends on how the relaxation time changes with energy, and not on its length. The second set of values has scattering in proportion to the density of states, which in doped crystals missed measurements by more, nearly always falling short, and sometimes had the wrong sign.", "Doping only moves the Fermi level in the static crystal's bands, which is crude at 10²¹ per cm³. Phonon drag and polarons are left out, and whether the crystal can be so doped or so heated isn't calculated."], "caution": "Some of these results are doubtful; see the notes after them.", "structure": {"cell": {"a": 7.572, "b": 3.473, "c": 10.874, "beta": 109.25}, "sites": [["Tl", "2e", 0.075, 0.25, 0.3912], ["Tl", "2e", 0.2763, 0.25, 0.8671], ["Tl", "2e", 0.5663, 0.25, 0.3668], ["Tl", "2e", 0.8044, 0.25, 0.8552], ["O", "2e", 0.1354, 0.25, 0.6111], ["O", "2e", 0.7213, 0.25, 0.5984], ["O", "2e", 0.9767, 0.25, 0.174]], "relaxed_in": "r²SCAN+rVV10", "starting_structure": "a calculated one from the Materials Project"}, "values": {"net_doping_per_cm3": [1e+18, 1e+19, 1e+20, 1e+21], "seebeck_coefficient_microvolt_per_K": {"300 K": [-390, -201, -65, null], "600 K": [-487, -293, -129, -46], "900 K": [-499, -357, -181, -68]}, "seebeck_coefficient_with_scattering_by_density_of_states_microvolt_per_K": {"300 K": [-341, -156, -28, null], "600 K": [-426, -232, -64, -9], "900 K": [-460, -282, -103, -17]}, "seebeck_coefficient_by_axis_microvolt_per_K": {"best conducting": {"300 K": [-388, -199, -62, null], "600 K": [-481, -286, -119, -61], "900 K": [-491, -343, -164, -89]}, "second": {"300 K": [-390, -201, -65, null], "600 K": [-487, -293, -128, -44], "900 K": [-498, -356, -180, -61]}, "third": {"300 K": [-393, -204, -72, null], "600 K": [-498, -305, -146, -28], "900 K": [-511, -379, -206, -44]}}, "conductivity_over_relaxation_time_1e18_per_ohm_m_s": {"300 K": [0.099, 0.97, 8.5, null], "600 K": [0.09, 0.89, 8.0, 53], "900 K": [0.096, 0.81, 7.4, 52]}, "conductivity_over_relaxation_time_by_axis_1e18_per_ohm_m_s": {"best conducting": {"300 K": [0.13, 1.3, 11, null], "600 K": [0.12, 1.2, 10, 65], "900 K": [0.12, 1.0, 8.9, 64]}, "second": {"300 K": [0.09, 0.89, 7.8, null], "600 K": [0.083, 0.82, 7.4, 49], "900 K": [0.088, 0.74, 6.8, 46]}, "third": {"300 K": [0.072, 0.72, 6.7, null], "600 K": [0.069, 0.69, 6.7, 47], "900 K": [0.08, 0.68, 6.6, 45]}}, "undoped_seebeck_coefficient_microvolt_per_K": {"600 K": -442, "900 K": -351}, "undoped_seebeck_coefficient_with_scattering_by_density_of_states_microvolt_per_K": {"600 K": -716, "900 K": -502}, "undoped_seebeck_coefficient_by_axis_microvolt_per_K": {"best conducting": {"600 K": -503, "900 K": -372}, "second": {"600 K": -423, "900 K": -350}, "third": {"600 K": -369, "900 K": -322}}, "undoped_conductivity_over_relaxation_time_1e18_per_ohm_m_s": {"600 K": 0.0012, "900 K": 0.042}, "undoped_conductivity_over_relaxation_time_by_axis_1e18_per_ohm_m_s": {"best conducting": {"600 K": 0.0015, "900 K": 0.05}, "second": {"600 K": 0.0011, "900 K": 0.038}, "third": {"600 K": 0.001, "900 K": 0.036}}, "undoped_carriers_of_each_sign_per_cm3": {"600 K": 1e+16, "900 K": 4.1e+17}, "fermi_level_above_the_conduction_band_bottom_eV": {"300 K": [-0.05, 0.02, 0.16, null], "600 K": [-0.16, -0.04, 0.14, 0.49], "900 K": [-0.29, -0.12, 0.1, 0.47]}, "conductivity_mass_in_electron_masses": {"300 K": [0.29, 0.29, 0.33, null], "600 K": [0.31, 0.32, 0.35, 0.53], "900 K": [0.35, 0.35, 0.38, 0.54]}, "seebeck_mass_in_electron_masses": {"300 K": [0.45, 0.45, 0.48, null], "600 K": [0.48, 0.48, 0.53, 0.78], "900 K": [0.53, 0.54, 0.59, 0.78]}, "highest_power_factor_over_relaxation_time_1e10_W_per_m_K2_s": {"300 K": 4.4, "600 K": 15, "900 K": 28}, "doping_at_that_power_factor_per_cm3": {"300 K": 3e+19, "600 K": 3e+20, "900 K": 4e+20}, "seebeck_coefficient_at_that_power_factor_microvolt_per_K": {"300 K": -133, "600 K": -82, "900 K": -112}, "with_a_coefficient_of_at_least_100_microvolt_per_K": {"highest_power_factor_over_relaxation_time_1e10_W_per_m_K2_s": {"600 K": 14}, "doping_at_that_power_factor_per_cm3": {"600 K": 2e+20}, "seebeck_coefficient_at_that_power_factor_microvolt_per_K": {"600 K": -100}}, "gap_of_these_bands_eV": 0.88}, "ground_state": {"method": "r²SCAN+rVV10", "program": "dft", "energy_above_hull_meV_per_atom": 0, "magnetic_order": "none"}, "notes_on_the_results": {"notes": ["The undoped crystal's own electrons and holes change the coefficient by 10 μV/K or more up to 10¹⁸ per cm³ at 900 K, and the second set's often at heavier doping and lower temperature too. Those values hang on the gap, and on giving electrons and holes the same relaxation time. r²SCAN usually makes a gap too narrow. HSE06 gives these bands a gap of 1.19 eV.", "The bands have a gap of 0.88 eV, against a gap of 0.95 eV without spin–orbit coupling.", "Within 0.3 eV of their bottom, the conduction bands have minima at a point near k = (0.13, 0, −0.33) (2 valleys) and at the zone-boundary point k = (0, 0.5, 0) (one valley, shared by 2 bands, 0.23 eV higher). Here k is in the reciprocal axes of the conventional cell. Valleys with a barrier of under 15 meV between them count as one. Where two bands cross, the interpolation can make the crossing look like a valley.", "The sums count the calculated bands' states within 1.2 eV of the band edges, with BoltzTraP2's limit on the Fermi function's argument (fd._FD_XMAX) set to 60. For the second set, our script finds the mean squared velocity at each energy in bins of 0.005 meV, on up to eight randomly shifted k-meshes.", "BoltzTraP2 interpolated the bands from 933 k-points that symmetry leaves distinct, and misses further points near the edges by about 1 meV. The crystal's lattice planes lie up to 10.3 Å apart, so each k-point near a band edge was put on a line of 12 across the zone, at right angles to those planes. As a check, the sums were repeated with lines of half as many, and with a Fourier series that is smoother from one line to the next, each time with other random shifts. That changes the given tables of Seebeck coefficients and conductivities by 2% or less, with a coefficient's size taken as at least 86 μV/K and at most 500.", "The undoped values hang on the gap, and the coefficient above all on the assumption that electrons and holes have the same relaxation time. At 600 K they hold only for a perfect crystal, since a real one's defects can outnumber so few carriers. At 300 K so few carriers cross the gap that they aren't given.", "A null Seebeck coefficient at one doping is where the Fermi level would lie over 0.5 eV beyond the gap, which wasn't calculated.", "The highest power factor is sought among the dopings of 10¹⁷ to 10²¹ per cm³ that give the coefficient the carriers' own sign, and leave the Fermi level within 0.5 eV of the gap. At 600 K its coefficient is under 100 μV/K in size, so the carriers' own conduction of heat would leave a poor thermoelectric.", "The remaining notes are on the crystal's structure and ground state.", "At its size, the gap in r²SCAN+rVV10 is typically 20 to 40% too narrow, by our tests, and can be under half the real one."]}, "run_times": {"this_property": ["r²SCAN single point, 2 runs (14 atoms): 7 s (36 k-points) and 27 s (144 k-points) on 4 vCPUs (Intel Xeon).", "r²SCAN single point with band energies, 2 runs (14 atoms, 36 k-points): 7 s (bands at 58 k-points) and 10 s (bands at 85 k-points) on 16 vCPUs (AMD EPYC).", "r²SCAN single point with band energies (14 atoms, 36 k-points, bands at 49 k-points): 15 s on 4 vCPUs (AMD EPYC).", "r²SCAN+SOC single point with band energies, 3 runs (14 atoms, 36 k-points): from 19 s (bands at 46 k-points) to 70 s (bands at 196 k-points) on 16 vCPUs (AMD EPYC), summing to 2.1 min.", "r²SCAN+SOC single point with band energies, 3 runs (14 atoms, 36 k-points, bands at 198 k-points): 1.7 to 1.9 min each on 16 vCPUs (Intel Xeon), summing to 5.3 min.", "BoltzTraP2, band interpolation and Boltzmann transport, 3 runs (14 atoms, 8 bands): from 14 s (933 irreducible k-points) to 16 s (699 irreducible k-points) on 4 vCPUs, summing to 46 s.", "BoltzTraP2, band interpolation and search for valleys (14 atoms, 8 bands, 345 irreducible k-points): 3 s on 4 vCPUs (Intel Xeon).", "Together these used 2.2 vCPU-hours."]}}